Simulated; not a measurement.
{"formula": "La3Pt8Sn", "space_group": "R3m", "property": "orbital make-up of the electronic states", "method": {"name": "r²SCAN, with Löwdin's projections of the states", "program": "our DFT code", "known_error": "In our tests on 61 crystals, our DFT code and VASP agreed within 0.05 eV on a centre and 1 point on a share nine times in ten, but another choice of orbitals often changes a share by 10 to 60% of itself, and typically moves a centre by 0.1 eV, or by 0.3 for an early metal's d and 0.7 for a metal's p."}, "notes": ["Our DFT code projects the states on free atoms' orbitals, made orthogonal by Löwdin's method, and our own script averages over energy, so counts and shares are approximate.", "A shell's centre is the mean energy of the middle 80% of its filled states, over all its element's atoms, and its marks are the means around their 10% and 90% points. Its count includes its share of the bonds, so a formally empty shell has one too.", "Energies are from the Fermi level, and states are counted down to −12 eV, or −17 for La 5d, Sn 5s and Sn 5p. A shell may have gaps between its marks, so its centre is a mean and needn't be a level. Weight in a distant band can pull a mark far out, and the centre too.", "Densities of states are of both spins, and are converged to about 5%, except beside narrow peaks and in dips. Those at the Fermi level are averaged over about 0.1 eV, so beside a steep edge they take in its tail.", "The rest of the states lies in shells that aren't named, such as most elements' outer s, or in no orbital, as between the atoms. Most metals' empty p shells aren't projected on, so their neighbours' counts and shares take in part of that weight.", "The d shell of La is wide enough to take in part of the neighbours' states, so its weight in the filled states and at the Fermi level can be too high.", "The f shell of La is empty in the free atom, so its count is mixed in from other states, and its weight in the filled states and at the Fermi level depends much on the projection.", "These states are calculated without spin–orbit coupling, which would split Pt 5d and Sn 5p."], "values": {"filled_shells": {"La 5d": {"electrons_per_atom": 2.2, "centre_eV": -3.42, "lower_mark_eV": -6.2, "upper_mark_eV": -0.6}, "La 4f": {"electrons_per_atom": 0.2, "centre_eV": -2.47, "lower_mark_eV": -4.9, "upper_mark_eV": -0.4}, "Pt 5d": {"electrons_per_atom": 8.9, "centre_eV": -3.43, "lower_mark_eV": -5.4, "upper_mark_eV": -1.5}, "Sn 5s": {"electrons_per_atom": 1.5, "centre_eV": -7.26, "lower_mark_eV": -9.2, "upper_mark_eV": -1.8}, "Sn 5p": {"electrons_per_atom": 2.4, "centre_eV": -3.4, "lower_mark_eV": -6.1, "upper_mark_eV": -0.3}}, "states_at_the_fermi_level_per_eV_per_atom": 0.55, "mean_states_per_eV_per_atom_in_ranges_from_the_fermi_level": {"−1.5 to 0 eV": 0.51, "−0.3 to 0 eV": 0.58, "0 to 0.3 eV": 0.33, "0 to 1.5 eV": 0.55}, "shares_at_the_fermi_level_percent": {"Pt 5d": 38, "La 5d": 24, "Sn 5p": 10, "La 4f": 3, "the rest": 24}, "states_at_the_fermi_level_per_eV_per_atom_of_its_element": {"La 5d": 0.54, "La 4f": 0.07, "Pt 5d": 0.32, "Sn 5s": 0.031, "Sn 5p": 0.64}}, "structure": {"cell": {"a": 5.542, "c": 26.847}, "sites": [["La", "3a", 0, 0, 0], ["La", "3a", 0, 0, 0.1304], ["La", "3a", 0, 0, 0.5202], ["Pt", "3a", 0, 0, 0.3179], ["Pt", "3a", 0, 0, 0.8192], ["Pt", "9b", 0.1639, 0.8361, 0.4042], ["Pt", "9b", 0.1684, 0.8316, 0.9013], ["Sn", "3a", 0, 0, 0.6522]], "relaxed_in": "r²SCAN", "starting_structure": "a calculated one from the Alexandria database"}, "ground_state": {"method": "r²SCAN", "program": "our DFT code", "energy_above_hull_meV_per_atom": 46, "magnetic_order": "none"}, "notes_on_the_results": {"notes": ["Within 1.5 eV of the Fermi level the density of states, per eV and atom and averaged over about 0.1 eV, is highest (1.03) at the lower end of that range. Within 1.5 eV of the Fermi level it is lowest (0.28) at +0.15 eV."]}, "run_times": {"this_property": ["Our DFT code, r²SCAN single point with density of states (12 atoms, 8×8×8 k-mesh, 14×14×14 k-mesh for the density of states): 1.8 min on 16 vCPUs (AMD EPYC)."]}}